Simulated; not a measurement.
{"formula": "Sr2CaPd4Sn3", "space_group": "P-4m2", "property": "electric field gradients and quadrupole couplings", "method": {"name": "r²SCAN", "program": "our DFT code", "known_error": "In our tests on 74 crystals, 83 quadrupole couplings of various elements lay typically 10% from the measured ones, and within 25% four times in five, though small ones can be far off."}, "notes": ["The gradients are for atoms at rest. Vzz is the tensor's principal value of largest size. A coupling is the size of eQVzz/h, for the isotope's tabulated quadrupole moment Q (Stone, IAEA, INDC(NDS)-0833, 2021). A site's number counts its element's sites in the structure's order.", "Spin–orbit coupling is left out, which can move the gradients at and beside Sn. In our tests it moved some heavy elements' by next to nothing, and Bi's in Bi₂Se₃ by over half."], "caution": "Some of these results are doubtful; see the notes after them.", "structure": {"cell": {"a": 4.655, "c": 11.114}, "sites": [["Sr", "2g", 0, 0.5, 0.2699], ["Ca", "1a", 0, 0, 0], ["Pd", "1c", 0.5, 0.5, 0.5], ["Pd", "1d", 0, 0, 0.5], ["Pd", "2g", 0, 0.5, 0.8567], ["Sn", "1b", 0.5, 0.5, 0], ["Sn", "2g", 0, 0.5, 0.6192]], "relaxed_in": "r²SCAN", "starting_structure": "a calculated one from the Alexandria database"}, "values": {"sites": {"Sr": {"Vzz_1e21_V_per_m2": 1.64, "asymmetry": 0.59, "isotope": "87Sr", "quadrupole_coupling_size_MHz": 12.1, "highest_NQR_line_MHz": 1.96}, "Ca": {"Vzz_1e21_V_per_m2": 3.43, "asymmetry": 0.0, "Vzz_axis": "along c", "isotope": "43Ca", "quadrupole_coupling_size_MHz": 3.38, "highest_NQR_line_MHz": 0.725}, "Pd1": {"Vzz_1e21_V_per_m2": 4.24, "asymmetry": 0.0, "isotope": "105Pd", "quadrupole_coupling_size_MHz": 67.6, "highest_NQR_line_MHz": 20.3}, "Pd2": {"Vzz_1e21_V_per_m2": 2.92, "asymmetry": 0.0, "isotope": "105Pd", "quadrupole_coupling_size_MHz": 46.6, "highest_NQR_line_MHz": 14.0}, "Pd3": {"Vzz_1e21_V_per_m2": 14.6, "asymmetry": 0.29, "isotope": "105Pd", "quadrupole_coupling_size_MHz": 233, "highest_NQR_line_MHz": 68.7}, "Sn1": {"Vzz_1e21_V_per_m2": 2.99, "asymmetry": 0.0}, "Sn2": {"Vzz_1e21_V_per_m2": -1.26, "asymmetry": 0.18}}}, "ground_state": {"method": "r²SCAN", "program": "our DFT code", "energy_above_hull_meV_per_atom": 28, "magnetic_order": "none"}, "notes_on_the_results": {"notes": ["The gradient at Pd1, Pd2 and Pd3 is what is left of large parts that cancel. In our repeats of gradients over 0.3 × 10²¹ V/m² that passed our other checks, our DFT code's and VASP's sizes differed by over a quarter at 3 of 36 sites of Pd and 12 of 55 of Pt.", "At Sr, Pd1, Pd2, Pd3, Sn1 and Sn2, a coarser mesh of k-points may change the gradient by up to a quarter, or by 0.04 × 10²¹ V/m² where it is small."]}, "run_times": {"this_property": ["Our DFT code, r²SCAN single point with electric field gradients (10 atoms, 1,620 k-points): 30 s on 16 vCPUs (AMD EPYC).", "Our DFT code, r²SCAN single point with electric field gradients (10 atoms, 768 k-points): 63 s on 4 vCPUs (AMD EPYC).", "Together these used 12 vCPU-minutes."]}}